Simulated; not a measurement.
{"formula": "Ag2TiV2Te6", "space_group": "C2/m", "property": "electric field gradients and quadrupole couplings", "method": {"name": "r²SCAN+rVV10", "program": "dft", "known_error": "In our tests on 74 crystals, none a known magnet or with a U, 83 quadrupole couplings lay typically 10% from the measured ones, but small ones can be far off, and in four salts with nearly degenerate d orbitals Fe's Mössbauer splittings were mostly 1.6 to 3 times too large."}, "notes": ["The gradients are for atoms at rest. Vzz is the tensor's principal value of largest size. A coupling is the size of eQVzz/h, for the isotope's tabulated quadrupole moment Q (Stone, IAEA, INDC(NDS)-0833, 2021). A site's number counts its element's sites in the structure's order.", "Spin–orbit coupling is left out, which can move the gradients at and beside Te. In our tests it moved some heavy elements' by next to nothing, and Bi's in Bi₂Se₃ by over half.", "The gradients are those of the magnetic state, whose order, uneven filling of the orbitals or slight distortion can give a site a gradient or an asymmetry that the structure's symmetry forbids. Where it makes a site's atoms differ, the largest is given. An NQR line leaves out the hyperfine field of that order, which would split it.", "The remaining notes are on the crystal's structure and ground state.", "r²SCAN+rVV10 can give a metal moments that are too large, or that the real one lacks, and can choose the wrong order."], "caution": "Some of these results are doubtful; see the notes after them.", "values": {"sites": {"Ag": {"Vzz_1e21_V_per_m2": -1.43, "asymmetry": 0.93}, "Ti": {"Vzz_1e21_V_per_m2": -2.37, "asymmetry": 0.93, "isotope": "49Ti", "quadrupole_coupling_size_MHz": 14.1, "highest_NQR_line_MHz": 2.75}, "V": {"Vzz_1e21_V_per_m2": -2.07, "asymmetry": 0.47, "Vzz_axis": "at 54° to its shortest bond (to Te)", "isotope": "51V", "quadrupole_coupling_size_MHz": 2.6, "highest_NQR_line_MHz": 0.545}, "Te1": {"Vzz_1e21_V_per_m2": -7.79, "asymmetry": 0.11}, "Te2": {"Vzz_1e21_V_per_m2": -5.46, "asymmetry": 0.62}}}, "structure": {"cell": {"a": 6.708, "b": 11.536, "c": 7.576, "beta": 106.02}, "sites": [["Ag", "4g", 0, 0.1821, 0], ["Ti", "2c", 0, 0, 0.5], ["V", "4h", 0, 0.3522, 0.5], ["Te", "4i", 0.2541, 0, 0.2573], ["Te", "8j", 0.23, 0.1717, 0.7181]], "relaxed_in": "r²SCAN+rVV10", "starting_structure": "a calculated one from the Alexandria database"}, "ground_state": {"method": "r²SCAN+rVV10", "program": "dft", "energy_above_hull_meV_per_atom": 106, "magnetic_order": "ferromagnetic", "kind_of_order_is_decided_in_this_method": false}, "notes_on_the_results": {"notes": ["By Löwdin's projections, V's d orbitals hold 3.84 electrons, and dxy + dx²−y² − (dxz + dyz)/2 − dz² is −0.07, with z along the axis of Vzz. These counts move charge from anions to cations, so they compare only between sites with like neighbours, and to about 0.03 electron. A positive imbalance makes Vzz more positive, but uneven p orbitals, which aren't counted, often outweigh it.", "At Ag, Ti, Te1 and Te2, a coarser mesh of k-points may change the gradient by up to a quarter, or by 0.04 × 10²¹ V/m² where it is small.", "Where the asymmetry is near 1, Vzz's sign and axis say little.", "The remaining notes are on the crystal's structure and ground state.", "The magnetic order is undecided, since the lowest states are too close to rank with confidence."]}, "run_times": {"this_property": ["r²SCAN+rVV10 single point with electric field gradients, 2 runs (11 atoms, spin-polarised): 2.2 min (360 k-points) and 3.3 min (672 k-points) on 16 vCPUs (Intel Xeon).", "r²SCAN+rVV10 single point (11 atoms, 360 k-points, spin-polarised): 2.3 min on 16 vCPUs (Intel Xeon).", "Together these used 2.1 vCPU-hours."]}}